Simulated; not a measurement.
{"conductor": "CoSi2 (fluorite)", "boundary": "Σ3 (110)/(114)[1-10] asymmetric tilt boundary", "disorientation_deg": 60.0, "series": ["The resistance of grain boundaries in CoSi2 (fluorite): the misorientation of the (111) twin, on other planes through [1-10]", "The resistance of the Σ3 (110)/(114)[1-10] asymmetric tilt boundary in cubic conductors"], "method": "Landauer transmission at zero bias between two semi-infinite perfect crystals, from plane-wave PAW DFT in our DFT code, in r²SCAN, PBEsol and LAK (the meta-GGA of Lebeda, Aschebrock and Kümmel), all on one structure. The junction's potential comes from a slab of 270 atoms, with about 15 Å or more of each crystal, k-points that span 57 Å or more, Fermi–Dirac occupations at 300 K and no search for lower electronic states. Each crystal's potential comes from a bulk run of its own. The plane waves fade out smoothly around 510 eV in r²SCAN, 390 eV in PBEsol and 570 eV in LAK. The conductance per area, G, is averaged over the electrons' energies at 300 K, with the atoms at rest, and is summed over 286 inequivalent k-points in r²SCAN, which the program refined. With G₁ and G₂ the perfect crystals' ballistic conductances, the specific resistance is 1/G − (1/G₁ + 1/G₂)/2, a formula that takes the arriving electrons' directions to be randomised. 1 fΩ m² is 10⁻¹⁵ Ω m². In r²SCAN, PBEsol and LAK we left out the program's second self-consistent run, at 300 K and on refined k-points.", "structure_found_by": "The clean boundary is flat, ordered and at 0 K. 3,624 trials on interatomic potentials, ranked by the learned potential PET-MAD, proposed its forms, at the crystal's own composition. r²SCAN relaxed the best in a periodic bicrystal, whose boundaries are about 14 Å apart, and this is the lowest that ended soundly, or the simplest that ties with it. It was then set between two perfect crystals at r²SCAN's lattice, which were held at the offset of that bicrystal's grains, and r²SCAN relaxed the 26 Å between them again, in a slab with about 7 Å or more of each.", "tests": "On 15 ordered grain boundaries in 11 conductors, 25 Å of each crystal in the slab changed the resistance by at most 0.5%. Relaxing a region about 10 Å thicker around each of those boundaries changed its resistance by at most 2%. As a second code, SIESTA with TBtrans repeated 200 of our smaller ordered boundaries in PBEsol, on the same structures and by the same formula. Of those, 95 had a guest, and 183 were drawn at random. It gave no result on 2 more. Our DFT code's whole resistance differed from SIESTA's by a median 1.3%, and by at most 20%.", "lab_check": "We found no usable measurement of the resistance of a boundary or fault in such a compound. On elemental metals' clean boundaries this method missed its lab check, as in earlier studies, since real polycrystals resisted up to several times as much.", "doubts": ["Some of these results are doubtful; see the notes after them."], "results": {"r²SCAN": {"specific_resistance_fOhm_m2": 1.7, "conductance_per_fOhm_m2": 0.3389, "perfect_crystal's_ballistic_conductance_per_fOhm_m2": {"lower grain": 0.801, "upper grain": 0.797}, "percent_of_channels_reflected": {"lower grain": 57.7, "upper grain": 57.5}, "percent_that_must_reflect_for_want_of_a_channel_at_the_same_wavevector_of_this_cell": {"lower grain": 8.0, "upper grain": 8.0}, "program's_estimate_of_the_k_sum's_error_in_the_conductance_percent": 0.6}, "PBEsol": {"specific_resistance_fOhm_m2": 1.64, "conductance_per_fOhm_m2": 0.3467, "perfect_crystal's_ballistic_conductance_per_fOhm_m2": 0.806, "percent_of_channels_reflected": 57.0, "percent_that_must_reflect_for_want_of_a_channel_at_the_same_wavevector_of_this_cell": 8.0, "program's_estimate_of_the_k_sum's_error_in_the_conductance_percent": 0.7}, "LAK": {"specific_resistance_fOhm_m2": 1.78, "conductance_per_fOhm_m2": 0.3291, "perfect_crystal's_ballistic_conductance_per_fOhm_m2": {"lower grain": 0.794, "upper grain": 0.79}, "percent_of_channels_reflected": {"lower grain": 58.5, "upper grain": 58.4}, "percent_that_must_reflect_for_want_of_a_channel_at_the_same_wavevector_of_this_cell": {"lower grain": 8.0, "upper grain": 7.0}, "program's_estimate_of_the_k_sum's_error_in_the_conductance_percent": 0.6}}, "range_across_methods_as_percent_of_their_mean": 7.7, "resistivity_that_one_such_boundary_across_a_line_every_10_nm_would_add_uOhm_cm": {"r²SCAN": 17.0, "PBEsol": 16.4, "LAK": 17.8}, "copper_calculated_likewise": {"boundary": "Σ5 (210)[001] symmetric tilt boundary", "specific_resistance_fOhm_m2": {"r²SCAN": 0.142, "PBEsol": 0.14, "LAK": 0.146}, "this_boundary's_over_that": {"r²SCAN": 12, "PBEsol": 12, "LAK": 12}}, "the_boundary": {"about": "In r²SCAN, for the clean boundary in the periodic bicrystal. A bond joins unlike atoms within 2.88 Å. An atom is disturbed if its neighbours lie, as a root mean square, over a tenth of the shortest bond from their places in either grain. The grains are distorted even in their middles, so the bicrystal's two boundaries interact. ", "lattice_constants_A": [5.316, 5.316, 5.316], "energy_J_m2": 1.163, "excess_volume_A3_per_A2": 0.19, "repeat's_area_A2": 59.9, "the_boundary's_plane_is": "no mirror or glide plane", "disturbed_atoms_per_nm2": 50.1, "net_bonds_missing_per_nm2": 6.7, "shortest_distances_A": {"bicrystal": {"Co–Co": 2.48, "Co–Si": 2.11, "Si–Si": 2.42}, "bulk": {"Co–Co": 3.76, "Co–Si": 2.3, "Si–Si": 2.66}}}, "its_electrons": {"method": "r²SCAN", "percent_reflected_at_0.15_eV_below_the_Fermi_level_at_it_and_0.15_eV_above": [57, 57, 58], "least_and_most_Bader_charge_e": {"between_the_crystals": {"Si": [0.17, 0.67], "Co": [-1.28, -0.43]}, "in_the_lower_crystal": {"Si": 0.58, "Co": -1.16}}}, "structure": {"repeat_in_the_plane_A": [[3.7587, 0.0, 0.0], [0.0, 15.9466, 0.0]], "lower_crystal": {"fills_the_heights_below_A": 1.864, "vectors_A": [[-3.7587, 0.0, 0.0], [0.0, -5.3155, 0.0], [1.8793, 2.6578, 1.8793]], "atoms_A": [["Co", 0.94, 9.302, 6.562], ["Si", 0.94, 7.973, 8.442], ["Si", 0.94, 5.316, 12.2]]}, "atoms_between_A": [["Si", 2.819, 7.974, 2.802], ["Si", 2.819, 2.646, 2.817], ["Si", 2.819, 13.298, 2.802], ["Si", 2.819, 0.004, 2.812], ["Si", 2.819, 10.641, 2.809], ["Si", 2.819, 5.303, 2.796], ["Co", 0.94, 3.974, 2.803], ["Co", 0.94, 14.625, 2.808], ["Co", 0.94, 9.307, 2.802], ["Si", 0.94, 10.659, 4.659], ["Si", 0.94, 5.292, 4.684], ["Si", 0.94, -0.006, 4.702], ["Si", 0.94, 2.642, 4.682], ["Si", 0.94, 13.319, 4.703], ["Si", 0.94, 7.962, 4.663], ["Co", 2.819, 6.626, 4.667], ["Co", 2.819, 1.316, 4.699], ["Co", 2.819, 11.988, 4.682], ["Si", 2.819, 13.323, 6.558], ["Si", 2.819, 7.985, 6.514], ["Si", 2.819, 2.619, 6.603], ["Si", 2.819, 5.274, 6.525], ["Si", 2.819, 0.015, 6.607], ["Si", 2.819, 10.658, 6.554], ["Co", 0.94, 9.323, 6.519], ["Co", 0.94, 3.943, 6.569], ["Co", 0.94, 14.644, 6.608], ["Si", 0.94, 7.94, 8.345], ["Co", 2.819, 6.617, 8.37], ["Si", 0.94, 10.689, 8.368], ["Si", 0.94, 5.281, 8.424], ["Co", 2.819, 12.019, 8.435], ["Co", 2.819, 1.309, 8.516], ["Si", 0.94, 13.344, 8.506], ["Si", 0.94, 2.63, 8.471], ["Si", 0.94, -0.007, 8.537], ["Co", 0.94, 9.304, 10.177], ["Si", 2.819, 7.985, 10.198], ["Si", 2.819, 5.287, 10.217], ["Si", 2.819, 10.643, 10.259], ["Si", 2.819, 13.304, 10.338], ["Co", 0.94, 3.962, 10.346], ["Si", 2.819, 2.605, 10.435], ["Co", 0.94, 14.64, 10.451], ["Si", 2.819, 0.024, 10.487], ["Si", 0.94, 10.597, 12.012], ["Si", 0.94, 8.018, 12.031], ["Si", 0.94, 5.345, 12.091], ["Co", 2.819, 6.652, 12.094], ["Co", 2.819, 11.968, 12.17], ["Si", 0.94, 2.59, 12.218], ["Si", 0.94, 13.359, 12.274], ["Co", 2.819, 1.32, 12.358], ["Si", 0.94, 15.873, 12.586], ["Si", 2.819, 8.052, 13.872], ["Si", 2.819, 5.518, 13.88], ["Co", 0.94, 9.301, 13.939], ["Si", 2.819, 13.196, 14.001], ["Co", 0.94, 11.775, 13.993], ["Si", 0.94, 3.79, 14.313], ["Si", 2.819, 1.932, 14.609], ["Co", 0.94, 14.241, 14.611], ["Si", 2.819, 10.593, 14.682], ["Si", 0.94, 0.374, 15.475], ["Co", 2.819, 4.166, 15.522], ["Si", 0.94, 8.212, 15.779], ["Si", 2.819, 14.558, 16.077], ["Co", 0.94, 10.46, 16.138], ["Si", 2.819, 6.395, 16.247], ["Si", 0.94, 12.743, 16.572], ["Co", 2.819, 0.783, 16.694], ["Si", 0.94, 4.613, 16.863], ["Si", 2.819, 10.904, 17.396], ["Co", 0.94, 6.86, 17.421], ["Si", 2.819, 2.933, 17.483], ["Co", 2.819, 13.158, 17.873], ["Si", 0.94, 1.159, 17.997], ["Si", 0.94, 9.176, 18.068], ["Si", 2.819, 15.36, 18.59], ["Co", 0.94, 3.354, 18.727], ["Si", 2.819, 7.355, 18.728], ["Si", 0.94, 13.561, 19.177], ["Co", 2.819, 9.58, 19.289], ["Si", 0.94, 5.572, 19.338], ["Si", 2.819, 11.834, 19.814], ["Co", 0.94, 15.766, 19.857], ["Si", 2.819, 3.807, 19.958], ["Si", 0.94, 2.011, 20.571], ["Si", 0.94, 10.034, 20.537], ["Co", 2.819, 6.026, 20.575], ["Co", 0.94, 12.259, 21.092], ["Si", 2.819, 0.263, 21.129], ["Si", 2.819, 8.257, 21.179], ["Si", 0.94, 14.458, 21.755], ["Co", 2.819, 2.464, 21.817], ["Si", 0.94, 6.486, 21.819], ["Si", 2.819, 12.685, 22.368], ["Si", 2.819, 4.687, 22.448], ["Co", 0.94, 8.708, 22.422], ["Si", 0.94, 2.926, 23.059], ["Si", 0.94, 10.936, 23.004], ["Co", 2.819, 14.892, 23.018], ["Si", 2.819, 9.143, 23.672], ["Si", 2.819, 1.143, 23.684], ["Co", 0.94, 5.147, 23.686], ["Si", 0.94, 15.329, 24.281], ["Si", 0.94, 7.369, 24.296], ["Co", 2.819, 11.365, 24.263], ["Si", 2.819, 5.595, 24.933], ["Si", 2.819, 13.57, 24.9], ["Co", 0.94, 1.596, 24.933], ["Si", 0.94, 11.793, 25.53], ["Si", 0.94, 3.812, 25.554], ["Co", 2.819, 7.812, 25.549], ["Si", 2.819, 2.044, 26.178], ["Si", 2.819, 10.034, 26.158], ["Co", 0.94, 14.003, 26.164], ["Si", 0.94, 8.252, 26.801], ["Si", 0.94, 0.267, 26.804], ["Co", 2.819, 4.258, 26.801], ["Si", 2.819, 14.448, 27.417], ["Si", 2.819, 6.478, 27.427], ["Co", 0.94, 10.463, 27.413], ["Si", 0.94, 4.707, 28.046], ["Si", 0.94, 12.672, 28.04], ["Co", 2.819, 0.714, 28.052]], "upper_crystal": {"fills_the_heights_above_A": 28.362, "vectors_A": [[3.7587, 0.0, 0.0], [0.0, 15.9466, 0.0], [-1.8793, 6.2015, 0.6264]], "atoms_A": [["Co", -0.94, 18.435, 21.784], ["Si", -0.94, 17.106, 23.663], ["Si", -0.94, 14.448, 27.422]]}}, "notes_on_the_results": {"doubts": ["Few or none of the search's random starts led straight to this form, so a lower one may well exist."]}, "run_times": ["r²SCAN relaxation between two leads, in our DFT code (195 atoms): 253 s on 32 vCPUs (AMD EPYC).", "r²SCAN transmission in our DFT code (270 atoms): 2,460 s on 32 vCPUs (AMD EPYC).", "PBEsol transmission in our DFT code (270 atoms): 1,586 s on 32 vCPUs (AMD EPYC).", "LAK transmission in our DFT code, in which at least one calculation stopped for want of memory (270 atoms): 478 s on 32 vCPUs (AMD EPYC).", "LAK transmission in our DFT code (270 atoms): 243 s on one H100."]}